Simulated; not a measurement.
{"formula": "TaMnRhGa", "space_group": "F-43m", "property": "elastic stiffness", "method": {"name": "r²SCAN, from the stresses under strains of about 1% with the atoms relaxed, at 0 K", "program": "dft", "known_error": "In our tests of r²SCAN on semiconductors and insulators without moments, the bulk modulus was typically 6% from the measured one (167 crystals), and the shear modulus 4%, mostly too high (57). The strained cells have tetrahedra with Blöchl's correction."}, "notes": ["The constants are the independent ones, in Voigt's notation.", "The first three moduli are a polycrystal's, as Hill's means of Reuss's and Voigt's bounds, and they give the sound speeds and the Debye temperature. The hydrostatic bulk modulus is a single crystal's, in the limit of zero pressure. The minimum conductivity is Cahill's estimate of what vibrations alone would carry in the same solid fully disordered, at high temperature, and isn't the crystal's.", "An elastically stable crystal can still have unstable vibrations.", "The values leave out spin–orbit coupling.", "The remaining notes are on the crystal's structure and ground state.", "In an intermetallic compound, boride, carbide or silicide of a transition metal, the gap in r²SCAN can be too wide as well as too narrow."], "structure": {"cell": {"a": 6.056}, "sites": [["Ta", "4a", 0, 0, 0], ["Mn", "4c", 0.25, 0.25, 0.25], ["Rh", "4d", 0.75, 0.75, 0.75], ["Ga", "4b", 0.5, 0.5, 0.5]], "relaxed_in": "r²SCAN", "starting_structure": "a calculated one from the Open Quantum Materials Database"}, "values": {"bulk_modulus_GPa": 238, "shear_modulus_GPa": 121, "young_modulus_GPa": 311, "poisson_ratio": 0.28, "elastically_stable": true, "elastic_constants_GPa": {"C11": 379, "C12": 167, "C44": 133}, "density_g_per_cm3": 12.2, "hydrostatic_bulk_modulus_GPa": 238, "bulk_modulus_bounds_GPa": [238, 238], "shear_modulus_bounds_GPa": [121, 122], "universal_anisotropy_index": 0.06, "bulk_over_shear_modulus": 1.96, "young_moduli_along_x_y_z_GPa": [276, 276, 276], "linear_compressibilities_along_x_y_z_per_TPa": [1.4, 1.4, 1.4], "longitudinal_sound_speed_km_per_s": 5.72, "transverse_sound_speed_km_per_s": 3.15, "mean_sound_speed_km_per_s": 3.51, "debye_temperature_K": 435, "minimum_lattice_thermal_conductivity_W_per_m_K": 1.2}, "ground_state": {"method": "r²SCAN", "program": "dft", "energy_above_hull_meV_per_atom": 89, "magnetic_order": "none"}, "run_times": {"this_property": ["r²SCAN relaxation in a fixed cell for the elastic constants, 2 runs (4 atoms, 17×17×17 k-mesh, 4 steps): 14 to 19 s each on 16 vCPUs (AMD EPYC)."]}}